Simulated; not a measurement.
{"formula": "Ir3In2S2", "space_group": "R-3m", "property": "relaxed structure and formation energy", "method": {"name": "r²SCAN", "program": "our DFT code", "known_error": "On compounds other than oxides and halides in our tests, it missed measured formation enthalpies by 0.06 eV per atom and volumes by 1.6% on average. Its competing phases and elements may have used any of our builds. Put on one zero, their energies agreed within 0.13 meV per atom in nine of ten, but about one magnetic run in fifty ended in another state."}, "notes": ["A learned potential took the relaxation's first steps, and DFT finished it. No distortion of lower symmetry was looked for, except any that an order of spins or orbitals brings, so the crystal may be unstable against one.", "The values with spin–orbit coupling rest on a further run, with no atom moved. All the others leave it out. In our tests on six compounds, our DFT code and VASP differed by 0.01 eV per atom on average in the coupling's effect on the formation energy.", "The hull is built from a list of measured and predicted phases of these elements, in the same method. Most of those were relaxed by a learned potential and then loosely by DFT, which in a few left the potential's cell as it was.", "In our tests the cohesive energies of 22 transition metals missed by 0.4 eV per atom on average, and a compound carries its elements' errors in proportion.", "The states at the Fermi level are averaged over about 0.1 eV.", "A label such as In1 counts that element's sites, in the structure's order.", "The formation energy is relative to fcc Ir, tetragonal In and orthorhombic S₈.", "Our list of phases has no other structure of this formula, so none was compared."], "values": {"formation_energy_eV_per_atom": -0.403, "energy_above_hull_meV_per_atom": 3, "cohesive_energy_eV_per_atom": 4.99, "band_gap_eV": 0.0, "states_at_fermi_level_per_eV_per_atom": 0.55, "unenhanced_sommerfeld_coefficient_mJ_per_K2_per_mol_of_atoms": 1.3, "density_g_per_cm3": 11.44, "volume_Å3_per_atom": 18.04, "magnetic_order": "none", "formation_energy_with_spin_orbit_eV_per_atom": -0.382, "band_gap_with_spin_orbit_eV": 0.0, "states_at_fermi_level_with_spin_orbit_per_eV_per_atom": 0.62, "dimensions_of_bonding": 3, "is_polar": false, "nearest_neighbours_Å": {"Ir–S": 2.31, "Ir–In": 2.8}, "neighbours": {"Ir": "2 S at 2.31 Å (180° apart), 4 In (2 at 2.80 and 2 at 2.83 Å) and 4 Ir at 2.83 Å", "In1": "6 Ir at 2.80 Å and 6 S at 3.34 Å [2 more S at 3.89 Å]", "In2": "6 Ir at 2.83 Å and 2 S at 2.92 Å", "S": "3 Ir at 2.31 Å and 4 In (1 at 2.92 and 3 at 3.34 Å)"}, "shortest_distances_of_other_pairs_Å": {"In–In": 3.98}, "lowest_mixture_of_other_formulas": [{"formula": "In2S3", "space_group": "I4_1/amd", "share_of_atoms": 0.476, "formation_energy_eV_per_atom": -0.767, "structure_is_from": "the Materials Project"}, {"formula": "Ir", "share_of_atoms": 0.381}, {"formula": "IrIn2", "space_group": "Fm-3m", "share_of_atoms": 0.143, "formation_energy_eV_per_atom": -0.282, "structure_is_from": "Alexandria"}], "energy_above_that_mixture_meV_per_atom": 3}, "structure": {"cell": {"a": 5.668, "c": 13.621}, "sites": [["Ir", "9d", 0.5, 0, 0.5], ["In", "3a", 0, 0, 0], ["In", "3b", 0, 0, 0.5], ["S", "6c", 0, 0, 0.2859]], "relaxed_in": "r²SCAN", "before_relaxation": {"source": "a calculated one from the Alexandria database", "space_group": "R-3m", "cell": {"a": 5.712, "c": 13.78}, "sites": [["Ir", "9d", 0.5, 0, 0.5], ["In", "3a", 0, 0, 0], ["In", "3b", 0, 0, 0.5], ["S", "6c", 0, 0, 0.2853]]}}, "notes_on_the_results": {"notes": ["Through its 6 S, In1 shares edges with 6 In, and corners with 6 In (In–S–In 79°). Through its 2 S, In2 shares corners with 6 In (In–S–In 79°). That count leaves out Ir.", "The relaxed crystal is itself among the listed phases, one built by analogy with a form of Rh₃In₂S₂.", "No lower state came from starting with parallel spins."]}, "run_times": {"relaxation_and_ground_state": ["The learned potential PET-MAD, first guess at the structure, which DFT may not use (7 atoms): 12 s on 4 vCPUs (AMD EPYC).", "Our DFT code, r²SCAN single point, 5 runs (7 atoms): from 6 s (7×7×7 k-mesh, light settings) to 12 s (9×9×9 k-mesh) on 4 vCPUs (AMD EPYC), summing to 46 s.", "Our DFT code, r²SCAN relaxation (7 atoms, 7×7×7 k-mesh, 5 steps): 14 s on 4 vCPUs (AMD EPYC).", "Our DFT code, r²SCAN single point with band energies (7 atoms, 7×7×7 k-mesh, bands at 189 k-points): 20 s on 4 vCPUs (AMD EPYC).", "Our DFT code, r²SCAN single point with density of states (7 atoms, 175 k-points, 1,400-point k-mesh for the density of states): 16 s on 4 vCPUs (AMD EPYC).", "Our DFT code, r²SCAN+SOC single point with density of states (7 atoms, 175 k-points, 1,400-point k-mesh for the density of states): 17 s on 16 vCPUs (AMD EPYC).", "Together these used 12 vCPU-minutes."]}}